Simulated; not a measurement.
{"series": "Ions by the loss of CO from Mo(CO)3X, in the gas", "what_changes": "the ligand X", "about": "These values are gathered from the members' own records, and the series may have further members that aren't given here. A pair of members is compared in the methods that have both. The methods disagree on it if two put it in opposite orders, each by more than any stated margin, and it's otherwise too close to tell if one is within that margin. Signs are counted likewise. A percentage is null where the mean size is within the margin. Agreement between methods doesn't show that they're right.", "quantities": [{"quantity": "the threshold at 0 K of dissociative ionisation, in eV", "methods_and_checks": ["A threshold is the least energy that an electron has to bring for the parts at rest, with no barrier or resonance calculated, and a negative one means that the step gives out energy. Single points in PySCF, in a triple-zeta basis with diffuse functions (quadruple zeta for CCSD(T)), on ωB97X-D3(BJ) structures, with a shared spin–orbit shift and, unless the value is vertical, zero-point energy. A member may never have been made. Each ion has the lowest form that any start reached. Other isomers weren't searched for, and may lie lower. The check that follows covers only the members that are marked as within it. On 16 measured thresholds of dissociative ionisation (of halomethanes, three hydrides and three carbonyls), ωB97M-V is off by a mean of 0.25 eV (2.1%), which passes the limit of 3% that was set beforehand, as do its trends."], "members": [{"member": "e⁻ + MoCp(CO)3 → MoCp(CO)2⁺ + CO + 2 e⁻ (X = Cp)", "note": "ωB97M-V lies 0.41 eV outside the other functionals' range for this value, so the main value is unsure. In smaller compounds of transition metals where it did so, CCSD(T) usually lay towards the others. The singlet of MoCp(CO)2⁺ lies too close to its triplet to be sure of its spin.", "ωB97M-V": 8.71, "PBE0-D3(BJ)": 9.12, "r²SCAN-D4": 9.31, "B2GP-PLYP-D3(BJ)": 9.23}, {"member": "e⁻ + MoH(CO)3 → MoH(CO)2⁺ + CO + 2 e⁻ (X = H)", "note": "The quintet of MoH(CO)2⁺ lies too close to its triplet to be sure of its spin.", "ωB97M-V": 8.65, "PBE0-D3(BJ)": 9.16, "r²SCAN-D4": 9.38, "B2GP-PLYP-D3(BJ)": 9.18, "CCSD(T)": 8.91}, {"member": "e⁻ + MoMe(CO)3 → MoMe(CO)2⁺ + CO + 2 e⁻ (X = Me)", "ωB97M-V": 8.52, "PBE0-D3(BJ)": 9.04, "r²SCAN-D4": 9.25, "B2GP-PLYP-D3(BJ)": 9.07, "CCSD(T)": 8.83}, {"member": "e⁻ + MoCl(CO)3 → MoCl(CO)2⁺ + CO + 2 e⁻ (X = Cl)", "note": "The quintet of MoCl(CO)2⁺ lies too close to its triplet to be sure of its spin.", "ωB97M-V": 9.47, "PBE0-D3(BJ)": 9.91, "r²SCAN-D4": 10.06, "B2GP-PLYP-D3(BJ)": 9.99, "CCSD(T)": 9.77}, {"member": "e⁻ + MoBr(CO)3 → MoBr(CO)2⁺ + CO + 2 e⁻ (X = Br)", "note": "The quintet of MoBr(CO)2⁺ lies too close to its triplet to be sure of its spin.", "ωB97M-V": 9.43, "PBE0-D3(BJ)": 9.84, "r²SCAN-D4": 9.99, "B2GP-PLYP-D3(BJ)": 9.91, "CCSD(T)": 9.7}], "agreement": {"margin": 0.05, "all methods": {"on_each_member's_sign": {"agree": 5, "disagree": 0}, "on_each_pair's_order": {"agree": 8, "disagree": 1, "too_close_to_tell": 1}}, "PBE0-D3(BJ) against ωB97M-V": {"on_each_member's_sign": {"agree": 5, "disagree": 0}, "on_each_pair's_order": {"agree": 8, "disagree": 0, "too_close_to_tell": 2}, "mean_difference": 0.458, "mean_absolute_difference_as_percent_of_the_mean_size": 5.1, "mean_absolute_difference_in_changes_between_members_as_percent_of_their_mean_size": 11.9}, "r²SCAN-D4 against ωB97M-V": {"on_each_member's_sign": {"agree": 5, "disagree": 0}, "on_each_pair's_order": {"agree": 8, "disagree": 1, "too_close_to_tell": 1}, "mean_difference": 0.642, "mean_absolute_difference_as_percent_of_the_mean_size": 7.2, "mean_absolute_difference_in_changes_between_members_as_percent_of_their_mean_size": 17.9}, "B2GP-PLYP-D3(BJ) against ωB97M-V": {"on_each_member's_sign": {"agree": 5, "disagree": 0}, "on_each_pair's_order": {"agree": 8, "disagree": 0, "too_close_to_tell": 2}, "mean_difference": 0.52, "mean_absolute_difference_as_percent_of_the_mean_size": 5.8, "mean_absolute_difference_in_changes_between_members_as_percent_of_their_mean_size": 5.6}, "CCSD(T) against ωB97M-V": {"on_each_member's_sign": {"agree": 4, "disagree": 0}, "on_each_pair's_order": {"agree": 5, "disagree": 0, "too_close_to_tell": 1}, "mean_difference": 0.285, "mean_absolute_difference_as_percent_of_the_mean_size": 3.2, "mean_absolute_difference_in_changes_between_members_as_percent_of_their_mean_size": 5.0}}}, {"quantity": "the threshold at 0 K of dissociative attachment, with the electron on what remains, in eV", "methods_and_checks": ["A threshold is the least energy that an electron has to bring for the parts at rest, with no barrier or resonance calculated, and a negative one means that the step gives out energy. Single points in PySCF, in a triple-zeta basis with diffuse functions (quadruple zeta for CCSD(T)), on ωB97X-D3(BJ) structures, with a shared spin–orbit shift and, unless the value is vertical, zero-point energy. A member may never have been made. Each ion has the lowest form that any start reached. Other isomers weren't searched for, and may lie lower. Thresholds of attachment aren't checked against measurements."], "members": [{"member": "e⁻ + MoCp(CO)3 → MoCp(CO)2⁻ + CO (X = Cp)", "PBE0-D3(BJ)": 0.62, "r²SCAN-D4": 0.65}, {"member": "e⁻ + MoH(CO)3 → MoH(CO)2⁻ + CO (X = H)", "note": "The methods disagree on the spin of MoH(CO)2⁻: the singlet is lower in B2GP-PLYP-D3(BJ), by up to 0.16 eV. The relaxed MoH(CO)2⁻ is taken as the triplet in every method.", "ωB97M-V": -0.15, "PBE0-D3(BJ)": 0.04, "r²SCAN-D4": 0.11, "B2GP-PLYP-D3(BJ)": -0.11, "CCSD(T)": -0.31}, {"member": "e⁻ + MoMe(CO)3 → MoMe(CO)2⁻ + CO (X = Me)", "note": "The methods disagree on the spin of MoMe(CO)2⁻: the singlet is lower in r²SCAN-D4 and B2GP-PLYP-D3(BJ), by up to 0.19 eV. The relaxed MoMe(CO)2⁻ is taken as the triplet in every method.", "ωB97M-V": 0.02, "PBE0-D3(BJ)": 0.26, "r²SCAN-D4": 0.42, "B2GP-PLYP-D3(BJ)": 0.11, "CCSD(T)": -0.13}, {"member": "e⁻ + MoCl(CO)3 → MoCl(CO)2⁻ + CO (X = Cl)", "ωB97M-V": -0.6, "PBE0-D3(BJ)": -0.45, "r²SCAN-D4": -0.39, "B2GP-PLYP-D3(BJ)": -0.58, "CCSD(T)": -0.72}, {"member": "e⁻ + MoBr(CO)3 → MoBr(CO)2⁻ + CO (X = Br)", "ωB97M-V": -0.65, "PBE0-D3(BJ)": -0.49, "r²SCAN-D4": -0.43, "B2GP-PLYP-D3(BJ)": -0.61, "CCSD(T)": -0.77}]}]}